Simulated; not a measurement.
{"film": "amorphous In–Nb oxide (In:Nb = 5:1)", "atoms_in_a_cell": {"In": 50, "Nb": 10, "O": 100}, "method": "Plane-wave PAW calculations in our DFT code, on periodic amorphous cells of 52 to 72 metal atoms, which a learned potential quenched and r²SCAN relaxed. The other methods are single points there, and the nuclei are at rest. DD-PBE0 has 1/ε∞ of exact exchange, and HISS is a double range-separated hybrid. DD-RSH-CAM has Thomas and Fermi's range here, counting any filled outer d shells, which isn't fitted to ε(q) as the published method's is. In the gaps that share is 0.242 and that range 1.26 Å⁻¹, while for ε∞ DD-PBE0's share is 1.11 over r²SCAN's ε∞ of the cell. The structures are from the one k-point (¼, ¼, ¼), and the levels and masses from a 2×2×2 mesh that includes Γ. Permittivities are by perturbation theory, with the field on a shifted 2×2×2 mesh in r²SCAN, and at that one k-point in DD-PBE0, which lowered a hybrid's ε∞ by 1% in a cell of InGaZnO₄. The middle of the smooth cutoff is at 540 eV, or 510 in the hybrids and 570 in TASK, and the ageing's trials were at 330.", "film's_making": "The film is modelled by 6 cubic and periodic cells of 160 atoms, with no surface and no hydrogen of their own. They're fully oxidised (In at +3, Nb at +5), so no cation dopes them, and they have no carriers. A learned potential cooled each from a melt, at 30 K/ps from 1,900 to 700 K, at no pressure. Its cations began mixed at random, and cells so small can't show whether they would separate. r²SCAN relaxed the cells to zero pressure, though a cube keeps a shear stress, mostly of 1 to 2 GPa, and aged them: it put a vacancy (neutral, and +2) or a proton at each O, or a hydride beside each metal atom, relaxed, undid that and relaxed again, and kept forms that were over 0.04 eV lower with no O–O or metal–metal bond. A wider search can still find lower ones. A sputtered or ALD film isn't made so, and its structure may differ.", "definitions": "The gap is from the highest filled level to the lowest empty one. The former is a localised tail state, so it isn't a Tauc gap. An edge's zero is the electrostatic potential within 0.5 Å of the O nuclei, less the free atom's, as a mean. It depends on the PAW datasets, so only changes between films in one method mean anything. Those aren't band offsets, since the zero moves with O's neighbours, as a core level does. The mass is the mean of three at the conduction band's minimum, with no carriers. The ions' part is harmonic and at fixed strain, and one soft mode can raise it greatly, so a film's is its cells' median. A metal atom is bonded to each O within 2.65 Å for In and 2.65 Å for Nb. The number of atoms that a state is spread over is the inverse of the sum of their shares' squares. Bragg strength is the mean of the three largest |⟨exp(ik·r)⟩|², and crystal-like atoms are counted by Steinhardt's q₆, each for the more ordered of the cations and the anions. A cell that passed 0.35 or 25% was dropped.", "known_errors": "The following tests are of the same methods in amorphous In–Ga–Zn oxides, and not in this film. In one cell of InGaZnO₄, Γ alone gave gaps within 0.05 eV (1.1%) of this mesh's in r²SCAN, TASK, HSE06, PBE0, DD-RSH-CAM and G₀W₀, and finer meshes raised r²SCAN's ε∞ by 0.4%. G₀W₀'s gap there, at Γ, was 21% wider from HSE06 than from r²SCAN. Before any ageing, eight cells of InGaZnO₄ that were three times as large had mean gaps at Γ 11 ± 4% narrower in r²SCAN and 7 ± 2% in HSE06 than eight of 168 atoms (with standard errors). So the gap isn't converged in size, probably since a larger cell holds a deeper tail state. In r²SCAN those cells were 1.3 ± 0.8% denser, and their mean bonds 0.1 to 0.2% longer. For ten cells drawn at random across the films, r²SCAN in VASP (at 600 eV, with its own PAW datasets) gave gaps at Γ 1.2 to 2.7% narrower than our DFT code's, and pressures of 0.8 to 1.1 GPa, which our DFT code's stiffnesses turn into 0.8 to 1.2% more volume. With harder datasets, at 750 eV and Γ alone, one of them had −0.6 GPa.", "lab_check": "Measured amorphous oxides with Sn, Si or Mg were compared with the nearest of our films, or with a mean of two. Films with W, Al, Hf or any other added cation weren't checked, nor were any masses, edges or permittivities. Four densities, of In–Si and In–Sn oxides, were 7.2% off in r²SCAN (root mean square), and their changes by 60% of the measured ones, which misses our bars of 5 and 50%. In–Si's three were 5 to 9% too high and In–Sn's 4% too low, but they were measured in different ways. With no bar set, ours were 16 and 21% denser than an ALD Sn–Zn oxide and SnO₂ from solution. The peaks of nine In–O, Sn–O and Zn–O bond lengths were 0.8% off (root mean square), within our bar of 2%. Against six measured gaps of oxides with Sn or Mg, HSE06's were 17 to 45% too narrow (31% on average), which misses our bar of 15%, r²SCAN's 63% and TASK's 36%, while DD-RSH-CAM's were on average 18% too wide. HISS's and DD-PBE0's were 12 and 15% off, either way (root mean squares). No method gave the changes from film to film better than guessing none, though the papers' ways of reading a gap differ by about as much as their films do. A measured gap is an extrapolated onset, which leaves out the tail states that set these.", "cell": 4, "structure_in_r²SCAN": {"cube's_side_Å": 12.8532, "positions_Å": ["In 6.196 3.781 2.061", "In 1.306 11.370 2.024", "In 12.367 1.299 2.773", "In 10.258 4.994 10.627", "In 8.304 3.740 8.509", "In 8.878 11.745 0.103", "In 12.315 11.537 11.498", "In 3.973 5.460 4.193", "In 9.196 2.831 2.265", "In 7.681 10.749 9.817", "In 11.726 2.260 12.571", "In 8.094 2.143 11.798", "In 0.639 5.146 2.314", "In 0.943 4.848 11.688", "In 3.006 10.277 12.209", "In 12.699 0.186 7.815", "In 8.381 0.135 6.681", "In 4.083 5.658 0.386", "In 6.215 8.749 12.291", "In 10.631 2.284 6.050", "In 6.447 7.046 2.796", "In 11.021 10.409 1.900", "In 9.593 8.188 4.386", "In 2.803 5.847 7.378", "In 6.142 6.101 6.725", "In 4.641 5.259 9.941", "In 12.158 7.749 9.656", "In 12.709 8.149 12.830", "In 1.994 0.593 12.410", "In 5.681 0.880 3.872", "In 4.371 9.033 8.901", "In 2.124 2.798 9.459", "In 5.698 12.588 12.274", "In 9.867 10.221 7.446", "In 2.480 2.449 2.383", "In 2.658 8.076 1.991", "In 4.570 2.906 7.068", "In 7.415 5.321 12.277", "In 9.790 6.527 7.208", "In 5.378 11.766 6.606", "In 7.431 3.360 5.140", "In 9.638 8.666 11.572", "In 7.574 7.490 9.397", "In 4.381 2.695 12.227", "In 11.537 11.745 4.910", "In 2.639 7.429 11.004", "In 12.713 8.355 3.674", "In 12.175 4.366 7.999", "In 7.954 11.356 3.803", "In 4.967 10.356 2.213", "Nb 9.989 0.461 9.681", "Nb 2.324 0.259 4.961", "Nb 10.664 5.043 4.381", "Nb 3.819 8.681 5.442", "Nb 6.197 1.212 9.294", "Nb 3.010 12.421 8.914", "Nb 10.190 6.561 1.503", "Nb 6.795 8.997 6.077", "Nb 0.783 10.033 6.998", "Nb 1.179 3.403 5.446", "O 6.214 9.124 9.934", "O 0.676 12.515 5.881", "O 9.077 11.225 2.140", "O 2.331 4.175 3.822", "O 1.998 8.342 0.014", "O 4.111 6.556 2.381", "O 3.520 4.055 8.568", "O 4.216 1.207 8.868", "O 0.149 9.446 1.829", "O 4.055 0.754 0.170", "O 7.641 7.626 7.087", "O 9.004 11.898 8.384", "O 12.295 11.972 2.903", "O 3.571 12.797 6.334", "O 7.850 3.369 0.713", "O 3.645 1.239 3.694", "O 11.103 0.973 4.509", "O 8.195 1.525 9.459", "O 12.495 4.409 4.216", "O 9.466 11.547 5.524", "O 11.815 4.180 11.899", "O 8.598 2.174 6.576", "O 7.822 9.345 4.499", "O 10.514 8.459 0.726", "O 5.986 1.805 11.219", "O 7.206 2.257 3.175", "O 2.426 2.558 11.512", "O 0.582 6.910 11.091", "O 10.729 0.948 7.797", "O 3.682 9.041 3.631", "O 8.035 10.005 12.024", "O 1.952 5.296 0.684", "O 2.988 12.254 10.723", "O 2.341 11.666 3.910", "O 4.322 11.141 8.361", "O 10.425 3.640 8.988", "O 9.467 3.412 4.290", "O 10.711 1.718 1.471", "O 0.482 9.491 5.258", "O 7.661 7.307 11.536", "O 1.504 0.637 1.650", "O 3.013 6.980 5.512", "O 8.876 5.882 8.951", "O 6.094 4.907 3.836", "O 0.398 8.731 8.161", "O 9.100 9.162 9.370", "O 10.792 4.461 6.269", "O 4.573 7.404 12.069", "O 1.305 7.012 3.137", "O 3.353 7.042 8.947", "O 11.921 9.397 11.176", "O 11.214 6.856 3.597", "O 2.953 9.393 10.358", "O 11.706 12.404 9.689", "O 2.979 5.334 11.186", "O 7.557 0.440 0.105", "O 10.123 1.616 11.264", "O 7.616 4.683 6.702", "O 10.919 11.461 0.137", "O 2.727 9.624 6.635", "O 4.216 3.457 1.381", "O 8.692 7.242 2.582", "O 6.500 0.258 7.713", "O 6.126 8.748 1.628", "O 6.191 3.029 8.595", "O 9.218 12.033 10.804", "O 1.478 11.413 8.279", "O 1.093 1.759 4.214", "O 6.057 6.140 8.842", "O 12.126 6.415 1.117", "O 10.978 9.683 3.873", "O 1.587 1.016 8.649", "O 5.074 8.281 7.058", "O 5.420 4.502 11.769", "O 7.148 10.365 7.262", "O 5.285 10.135 5.310", "O 0.039 0.794 11.811", "O 11.654 6.377 8.182", "O 9.414 5.767 0.087", "O 5.094 10.621 12.665", "O 11.833 11.011 7.047", "O 6.892 12.537 5.181", "O 8.316 4.037 10.851", "O 3.032 10.254 1.513", "O 12.700 2.598 6.639", "O 1.255 11.357 12.630", "O 1.145 4.925 6.630", "O 9.329 6.225 5.165", "O 4.451 4.954 6.252", "O 10.249 4.769 2.426", "O 10.666 7.008 10.901", "O 5.695 2.258 5.504", "O 0.668 4.205 9.581", "O 10.156 8.485 6.447", "O 0.461 3.060 1.736", "O 6.327 12.289 10.268", "O 6.102 11.960 2.721", "O 2.634 2.566 6.194", "O 5.786 7.470 4.855", "O 6.308 5.696 1.147"], "greatest_shear_stress_from_being_held_cubic_GPa": 0.8}, "network_in_r²SCAN": {"percent_of_atoms_by_their_number_of_bonds": {"In": {"4": 4, "5": 38, "6": 52, "7": 6}, "Nb": {"5": 20, "6": 80}, "O": {"2": 5, "3": 52, "4": 43}}, "bonds'_quartiles_Å": {"In–O": [2.11, 2.162, 2.233], "Nb–O": [1.914, 2.011, 2.067]}, "percent_of_linked_polyhedra_that_share": {"a corner": 70, "an edge": 29, "a face": 1}, "radius_of_a_cell's_widest_void_to_the_nuclei_Å": 2.5, "Bragg_strength": 0.18, "percent_of_crystal-like_atoms": 7, "mean_Bader_charges_e": {"In": 1.95, "Nb": 2.83, "O": -1.26}}, "edge_states_in_HSE06": {"highest_filled": {"atoms_that_it_is_spread_over": 4, "percent_on": {"In": 5, "Nb": 0, "O": 95}}, "lowest_empty": {"atoms_that_it_is_spread_over": 125, "percent_on": {"In": 43, "Nb": 2, "O": 55}}}, "warnings_on_these_values": ["permittivities: soft_polar_mode", "DD-PBE0's ε∞: coarse_field_mesh"], "values": {"gap, in eV": {"r²SCAN": 1.63, "TASK": 2.52, "HSE06": 2.6, "HISS": 3.49, "DD-PBE0": 3.23, "DD-RSH-CAM": 3.94}, "valence edge against a reference at the O atoms, in eV": {"r²SCAN": -10.31, "TASK": -10.82, "HSE06": -11.03, "HISS": -12.05, "DD-PBE0": -11.38, "DD-RSH-CAM": -12.1}, "conduction edge against a reference at the O atoms, in eV": {"r²SCAN": -8.68, "TASK": -8.31, "HSE06": -8.43, "HISS": -8.56, "DD-PBE0": -8.15, "DD-RSH-CAM": -8.17}, "electron's effective mass, in m₀": {"r²SCAN": 0.31, "TASK": 0.369, "HSE06": 0.32}, "optical permittivity ε∞": {"r²SCAN": 4.57, "DD-PBE0": 4.17}, "ions' part of the static permittivity": {"r²SCAN": 14.8}, "density, in g/cm³": {"r²SCAN": 6.47}, "mean In–O bond, in Å": {"r²SCAN": 2.188}, "mean Nb–O bond, in Å": {"r²SCAN": 2.007}, "mean number of bonds of In": {"r²SCAN": 5.6}, "mean number of bonds of Nb": {"r²SCAN": 5.8}, "mean number of bonds of O": {"r²SCAN": 3.38}}, "ageing_in_r²SCAN": {"trials": 360, "distinct_lower_forms_found,_summed_over_their_rounds": 0, "lower_forms_taken": 0, "each_cell's_fall_in_energy_eV": [0.0], "like_trials_afterwards_at_random_sites": 24, "falls_of_over_0.04_eV_in_those": []}, "note_on_the_runs": "A run of the ageing, or of its test, holds up to about 50 relaxations, of which only the longest gives the steps and atoms below. A figure in a warning there is one run's.", "run_times": ["anneals by molecular dynamics, and relaxations with a learned potential, and not DFT, 3 runs (160 atoms): 140 to 949 s each on one shared H100.", "r²SCAN relaxation of the atoms and the volume, in our DFT code (160 atoms): 147 s on 16 vCPUs (Intel Xeon).", "rough r²SCAN relaxations that age the cell, in our DFT code, 120 runs (159 to 161 atoms): 257 to 2,210 s each on 8 vCPUs (AMD EPYC, Intel Xeon).", "permittivities by perturbation theory, in r²SCAN and then DD-PBE0, in our DFT code (160 atoms): 83 s on one H100.", "single points in r²SCAN, TASK, HSE06, HISS, DD-PBE0, DD-RSH-CAM, with the search for lower states, in our DFT code (160 atoms): 185 s on one H100.", "effective masses by perturbation theory, in r²SCAN, TASK and HSE06, in our DFT code (160 atoms): 25 s on one H100.", "r²SCAN relaxations that test the cell's ageing, in our DFT code (159 atoms): 2,175 s on 16 vCPUs (AMD EPYC)."]}